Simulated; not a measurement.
{"kind": "the pinning of a ferroelectric domain wall by a point defect", "material": "GaN", "phase": "wurtzite (P6₃mc), whose non-polar parent has flat hexagonal layers. That phase is assumed, and needn't be the stable one, nor switch in practice", "condition": "on its own relaxed lattice", "wall": "180° wall on (10-10), the zigzag inversion boundary IDB*", "defect": "a vacancy of Ga paired with O in place of N, with a charge of −2", "site": "at (0.333, 0.667, 0) and (0.333, 0.667, −0.5) of the non-polar parent's cell", "method": "Plane-wave PAW DFT at 0 K, with no applied field and no zero-point energy, in our DFT code, whose builds are named with the runs below. The main method is r²SCAN+rVV10, on whose forces the structures were relaxed. The periodic cell has 216 sites and two walls, and is 25 Å long. Its vectors are held at the clean cell's, midway through a step. The defect repeats every 9.5 Å along the wall, one to 99 Å², and every energy is for that area. A uniform background balances its charge, with no correction. Its images make a charged sheet, whose field can attract a wall that is more polarisable than a domain. One wall was put at 4 places, 2.8 Å apart. At each, the defect began on its own site, wherever the switching had carried that, and its diffusion wasn't searched. Deep in a domain the defect lies 7.3 Å or more from either wall. Each time DFT relaxed it, the learned potential PET-MAD then relaxed 11 shaken copies, and DFT tried the lowest other forms that it found, and those from the wall's other places, if any. A wall's stated distance leaves out any slide or lean of under a fifth of a step. At its lowest place, the host's moves and any empty site count from a clean cell whose wall lies only about there, which can shift them by 0.1 Å or more. A climbing elastic band joins each place to the next. It began on the clean wall's path, and on another too where PET-MAD found a lower one from other orders of the moving rows. The wall was held flat, so that all the rows of atoms in one plane reverse together, and PET-MAD proposed the band's steps. A wall that moves row by row meets lower barriers. The values in r²SCAN, PBEsol, LDA and HSE06 are single points on the main method's structures, stretched to each one's own lattice, which tend to agree better than separate relaxations would. Our DFT code's energies are on a shifted 2×2×1 k-mesh, at a cutoff of 540 eV (510 in HSE06). Its search for lower electronic states was on for each of those points, which were closed shells, without spin.", "numerical_checks": "For 55 cases in AlN, GaN and ZnO, a cell of 1.5 or 2 times the area, with longer columns, changed 54 bindings by 0.012 eV on average (7% of their mean size, and 0.15 eV at most, though some under 0.04 eV rose by half or more), and one by 0.22 eV, or 46% (GaN's N vacancy with a charge of +3, which took another form in the wider cell). But the barrier through the defect, less the clean wall's, fell in 46 of the 47 that have one, on average by about 100% of its mean size, and in nine enough to change its sign. For three defects in PbTiO₃, at 2.25 times the area, those two changes were 27% and 87%. For six at HfO₂'s Pbca wall, at twice the area, they were 7% and 104%, and for a charged vacancy the second changed sign. At another of HfO₂'s (010) walls three bindings fell by 8 to 38%, most for a charged vacancy that had held the wall partway through a step. So barriers, and such bindings, hold only for the cell that is named. Other walls of fluorites, and the niobates, hadn't been compared so. In 16 cases VASP's bindings on the same structures differed by 4% on average. Three times as many shaken copies changed none of 15 defects in AlN, HfO₂ and PbTiO₃ by over 1 meV, but shakes can miss a lower form altogether. Only fluorites can have had such starts, and the method says if they did. ", "series": ["The 180° wall on (10-10), the zigzag inversion boundary IDB*, in GaN, on its own relaxed lattice, with a defect at (0.333, 0.667, 0) and (0.333, 0.667, −0.5) of the non-polar parent's cell, in a supercell of 216 sites, changing the defect"], "lab_check": "No measured barrier or binding energy was found, nor any directly measured wall energy, so those are unchecked. The main method met five of six marks on walls' structure and gap, which were set beforehand. At GaN's (10-10) wall one domain's Ga layers lie 7.5 pm along c from the other's N layers, against a measured 8 ± 1 (7% less), and the wall expands by 4.7 pm, against 0 ± 4, which is the miss (1.7% of the planes' spacing; Labat et al., doi:10.1021/acsnano.5b03857). That plane is lower than (11-20), as is seen. The gap there is unchanged within 0.4%, where luminescence suggests a fall of 0.55% (arXiv:1607.04036). That met its mark only barely, so small changes of a gap shouldn't be trusted. In GaN with 31% Sc, the steps between facing columns are 2% larger for the metals, and 15% smaller for N, than those imaged in a film that its authors modelled at that share (arXiv:2312.08645).", "frame": "The wall lies in the xy plane, with the domain A above it and B below, and a step moves it upwards, so that B grows. From the non-polar parent, A's cations are shifted against its anions towards +x, and B's towards −x, and at a 90° wall both towards +z as well. A row is a line of atoms along x.", "meanings": "The binding energy is how far the lowest of the wall's places lies below the defect deep in the domain that it prefers. It's about zero or negative for a defect that repels the wall. The highest climb is the largest rise from any place to a later one as the wall passes, where steps beyond those calculated are taken to have the clean barrier.", "binding_energy_eV": {"r²SCAN+rVV10": 0.175, "r²SCAN": 0.167, "PBEsol": 0.169, "LDA": 0.177, "HSE06": 0.165}, "energy_deep_in_B_less_that_deep_in_A_eV": {"r²SCAN+rVV10": -1.026, "r²SCAN": -0.995, "PBEsol": -0.948, "LDA": -1.0, "HSE06": -0.986}, "clean_wall's_barrier_eV": {"r²SCAN+rVV10": 3.439, "r²SCAN": 3.418, "PBEsol": 3.305, "LDA": 3.459, "HSE06": 3.425}, "barrier_of_the_step_through_the_defect_upwards_and_downwards_eV": {"r²SCAN+rVV10": [2.702, 2.138], "r²SCAN": [2.69, 2.121], "PBEsol": [2.602, 2.063], "LDA": [2.714, 2.15], "HSE06": [2.691, 2.113]}, "highest_climb_to_pass_the_defect_upwards_and_downwards_eV": {"r²SCAN+rVV10": [3.712, 4.763], "r²SCAN": [3.708, 4.715], "PBEsol": [3.555, 4.534], "LDA": [3.723, 4.756], "HSE06": [3.724, 4.719]}, "agreement": "The methods agree on the sign of the defect's binding energy to the wall, and span 7% of the largest value. The methods agree on the sign of the barrier of the step through the defect, as the mean of its two directions, less the clean wall's, and span 5% of the largest value. The methods agree on the sign of the highest climb to pass the defect, in the harder direction, less the clean wall's barrier, and span 7% of the largest value.", "as_the_wall_passes": {"states": ["defect deep in A", "wall 3.7 Å below the pair's middle", "top of band 1", "wall 0.9 Å below the pair's middle", "top of band 2", "wall 1.8 Å above the pair's middle", "top of band 3", "wall 4.6 Å above the pair's middle", "defect deep in B"], "energies_eV": {"r²SCAN+rVV10": [0.0, -0.151, 3.562, -1.202, 1.5, -0.637, 2.393, -0.966, -1.026], "r²SCAN": [0.0, -0.155, 3.553, -1.162, 1.528, -0.594, 2.406, -0.934, -0.995], "PBEsol": [0.0, -0.138, 3.417, -1.118, 1.485, -0.579, 2.34, -0.892, -0.948], "LDA": [0.0, -0.144, 3.579, -1.177, 1.537, -0.613, 2.44, -0.941, -1.0], "HSE06": [0.0, -0.157, 3.567, -1.151, 1.54, -0.573, 2.426, -0.925, -0.986]}}, "in_r²SCAN+rVV10": {"clean_wall_energy_mJ_per_m2": 343, "single_domain": {"lattice_Å": {"a": 3.177, "c": 5.174}, "change_of_polarisation_as_the_wall_passes_by_Berry_phases_µC_per_cm2": 268.4}, "deep_in_A": {"a vacancy of Ga": {"distances_of_the_nearest_counter_ions_from_the_empty_site_Å": [2.06, 2.06, 2.11, 2.45, 3.23]}, "O in place of N": {"distances_to_the_nearest_counter_ions_Å": [1.97, 1.97, 1.97, 2.49, 3.71], "Bader_charge": -1.34}, "from_the_first_part_to_the_second_Å": [-3.23, 0.0, -0.01], "furthest_move_of_a_host_atom": "Ga, by 0.54 Å"}, "deep_in_B": {"a vacancy of Ga": {"distances_of_the_nearest_counter_ions_from_the_empty_site_Å": [2.06, 2.06, 2.11, 2.18, 3.26]}, "O in place of N": {"distances_to_the_nearest_counter_ions_Å": [1.89, 1.89, 1.89, 2.98, 3.67], "Bader_charge": -1.33}, "from_the_first_part_to_the_second_Å": [-2.18, 0.0, 0.0], "furthest_move_of_a_host_atom": "N, by 0.17 Å"}, "at_the_lowest_of_the_wall's_places": {"a vacancy of Ga": {"distances_of_the_nearest_counter_ions_from_the_empty_site_Å": [2.0, 2.0, 2.05, 2.55, 3.11]}, "O in place of N": {"distances_to_the_nearest_counter_ions_Å": [1.9, 1.94, 1.94, 2.66, 3.67], "Bader_charge": -1.34}, "from_the_first_part_to_the_second_Å": [-3.11, 0.0, -0.01], "furthest_move_of_a_host_atom": "Ga, by 0.61 Å"}}, "from_the_last_filled_level_to_the_first_empty_one_on_the_k-mesh_deep_in_A_deep_in_B_and_at_the_lowest_place_eV": {"about": "The charged sheet bends the bands across this cell, which can narrow these by 1 eV or more, and in a squat cell its images can widen them. So they're neither the crystal's gap nor a lone defect's level.", "r²SCAN+rVV10": [1.82, 1.7, 1.87], "HSE06": [2.65, 2.51, 2.7], "with_the_walls_and_no_defect": {"r²SCAN+rVV10": 3.28, "HSE06": 4.11}}, "structure_in_r²SCAN+rVV10": {"about": "The atoms within 3.9 Å of the first-named part of the defect at the lowest of the wall's places, in Å from it.", "atoms": ["N -0.619 -1.658 0.936", "N -0.619 1.659 0.936", "N -0.066 0.000 -2.051", "N 2.551 0.000 -0.133", "Ga 1.777 0.000 -1.859", "Ga -2.463 -1.598 0.868", "Ga -2.463 1.598 0.868", "Ga 0.009 -1.575 2.674", "Ga 0.009 1.576 2.674", "O -3.113 0.000 -0.010", "Ga -0.015 -3.133 0.003", "Ga -0.015 3.134 0.003", "Ga 2.550 -1.613 0.876", "Ga 2.550 1.614 0.876", "Ga -0.688 -1.560 -2.795", "Ga -0.688 1.561 -2.795", "N -0.610 0.000 3.656", "N 1.968 -1.586 2.730", "N 1.968 1.587 2.730", "N -0.076 -3.181 -1.961", "N -0.076 3.181 -1.961", "N 1.979 -3.190 -0.023", "N 1.978 3.190 -0.023", "Ga -3.273 0.000 -1.907"]}, "notes_on_the_results": {"doubts": ["Deep in A the defect shifted 1 of the rows beside it by over a third of a reversal."]}, "run_times": ["r²SCAN+rVV10 relaxation of the unit cell in our DFT code, with starts or steps proposed by the learned potential PET-MAD, and its Berry phases (4 atoms): 25 s on 8 vCPUs (AMD EPYC).", "r²SCAN+rVV10 relaxations and elastic bands of a clean wall in our DFT code, with starts or steps proposed by the learned potential PET-MAD (36 atoms): 317 s on 8 vCPUs (AMD EPYC).", "r²SCAN+rVV10 single points in our DFT code, with a search for lower electronic states (36 atoms): 57 s on 8 vCPUs (AMD EPYC).", "r²SCAN+rVV10 relaxations and elastic bands of the clean wall in the defect's cell, in our DFT code, with starts or steps proposed by the learned potential PET-MAD (216 atoms): 1,372 s on 32 vCPUs (AMD EPYC).", "r²SCAN+rVV10 relaxations of the defect with the wall at one place, in our DFT code, with starts or steps proposed by the learned potential PET-MAD, 6 runs (215 atoms): 178 to 774 s each on 16 vCPUs (AMD EPYC 9755, AMD EPYC 9R45, Intel Xeon 6975P-C, Intel Xeon Platinum 8488C).", "r²SCAN+rVV10 relaxations in our DFT code, where the defect's forms at the wall's places differed, from each other's: 8 s on 16 vCPUs (AMD EPYC).", "r²SCAN+rVV10 elastic bands of one step of the wall, in our DFT code, with starts or steps proposed by the learned potential PET-MAD, 3 runs (215 atoms): 1,909 to 2,246 s each on 16 vCPUs (AMD EPYC, Intel Xeon).", "r²SCAN+rVV10 single points in our DFT code, with a search for lower electronic states, 2 runs (215 to 216 atoms): 288 to 679 s each on 16 vCPUs (AMD EPYC, Intel Xeon).", "r²SCAN relaxation of the unit cell in our DFT code, with starts or steps proposed by the learned potential PET-MAD, and its Berry phases (4 atoms): 25 s on 8 vCPUs (AMD EPYC).", "r²SCAN single points in our DFT code, with a search for lower electronic states, 2 runs (215 to 216 atoms): 179 to 568 s each on 16 vCPUs (AMD EPYC).", "PBEsol relaxation of the unit cell in our DFT code, with starts or steps proposed by the learned potential PET-MAD, and its Berry phases (4 atoms): 22 s on 8 vCPUs (AMD EPYC).", "PBEsol single points in our DFT code, with a search for lower electronic states, 2 runs (215 to 216 atoms): 154 to 1,353 s each on 16 vCPUs (AMD EPYC, Intel Xeon).", "LDA relaxation of the unit cell in our DFT code, with starts or steps proposed by the learned potential PET-MAD, and its Berry phases (4 atoms): 28 s on 8 vCPUs (AMD EPYC).", "LDA single points in our DFT code, with a search for lower electronic states, 2 runs (215 to 216 atoms): 149 to 777 s each on 16 vCPUs (AMD EPYC, Intel Xeon).", "HSE06 relaxation of the unit cell in our DFT code, with starts or steps proposed by the learned potential PET-MAD (4 atoms): 28 s on 8 vCPUs (AMD EPYC).", "HSE06 single points in our DFT code, with a search for lower electronic states (216 atoms): 109 s on one H200.", "HSE06 single points in our DFT code, with a search for lower electronic states (215 atoms): 220 s on one H100."]}